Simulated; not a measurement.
{"formula": "Ga2AsP", "space_group": "R3m", "property": "refractive index and optical absorption", "method": {"name": "r²SCAN by independent particles, moved to HSE06's gap, without excitons, local fields, phonons or spin–orbit coupling", "program": "dft", "known_error": "In our tests on 54 crystals with direct gaps over 1.2 eV, it missed the refractive index measured below the gap by 3% on average, while Abbe numbers were about a quarter too high, and absorption near the edge was often only half the measured."}, "notes": ["The onsets share the error of HSE06's gap. In our tests on 150 semiconductors to which it gave 1 to 4 eV, HSE06 missed the measured gap by 0.3 eV on average, and was up to about 1 eV too narrow in ionic ones.", "The remaining notes are on the crystal's structure and ground state.", "The gap in r²SCAN is typically 20 to 30% too narrow, by our tests."], "caution": "Some of these results are doubtful; see the notes after them.", "values": {"refractive_index_at_long_wavelengths": 3.11, "electronic_permittivity": 9.66, "refractive_index_at_589_nm": 3.55, "refractive_index_at_589_nm_by_polarisation": {"across c": 3.55, "along c": 3.53}, "birefringence_at_long_wavelengths": 0.002, "birefringence_at_589_nm": 0.024, "abbe_number": null, "onset_of_direct_absorption_at_1_per_μm_eV": 2.09, "onset_above_band_gap_eV": 0.23, "onset_of_direct_absorption_at_10_per_μm_eV": 3.02, "direct_absorption_at_589_nm_per_μm": 1.2, "efficiency_of_an_ideal_solar_cell_0.5_μm_thick_by_direct_absorption_percent": 19.8}, "structure": {"cell": {"a": 3.93, "c": 19.261}, "sites": [["Ga", "3a", 0, 0, 0], ["Ga", "3a", 0, 0, 0.4952], ["As", "3a", 0, 0, 0.6224], ["P", "3a", 0, 0, 0.1226]], "relaxed_in": "r²SCAN", "starting_structure": "a calculated one from the Materials Project"}, "ground_state": {"method": "r²SCAN", "program": "dft", "energy_above_hull_meV_per_atom": 10, "magnetic_order": "none"}, "notes_on_the_results": {"notes": ["Every transition is moved up by 0.40 eV, which makes the least direct gap 1.86 eV, as in HSE06. That is also its band gap.", "The transition across r²SCAN's least direct gap, at Γ, is allowed: its Kane energy 2|p|²/m is 3.87 eV, as a mean over polarisations (5.8 across c and 0.00 along c). That is summed over the 2 transitions within about 0.03 eV of the lowest. Another strong transition lies only 0.11 eV higher, and isn't counted.", "The polarisations' onsets lie close together: their spread, from where one reaches 1 per μm to where all do, is 0.01 eV.", "Up to 9 eV, the mean ε₂, smoothed, has a peak of 31 at 5.1 eV.", "Light of 589 nm lies above the direct gap, so the index there is the real part of a complex one, which we haven't tested and which can change fast with the wavelength. The mean index rises by 0.3166 from 656 to 486 nm, for an Abbe number of 8.0, which doesn't count, since the crystal absorbs at or near those wavelengths.", "Sunlight (AM1.5G) offers 18.0 mA/cm² above the band gap of 1.86 eV, of which a film 500 nm thick on a mirror, with no reflection at its front, absorbs 13.8. With only the radiative loss of a perfect absorber with that gap, a film's efficiency would be 19.8%.", "Spin–orbit coupling, which is left out, narrows the band gap by 0.08 eV, and may move the onsets by as much.", "The remaining notes are on the crystal's structure and ground state.", "Another structure of this formula, one from Alexandria in space group I-42d, lies 6 meV per atom below the crystal."]}, "run_times": {"this_property": ["HSE06 single point with band energies (4 atoms, 196 k-points, bands at 1 k-point): 13 s on 16 vCPUs (AMD EPYC).", "r²SCAN single point with independent-particle optics, 2 runs (4 atoms, 196 k-points): 6 s (1 k-point for the optics, 7 empty bands) and 36 s (17 empty bands) on 4 vCPUs (AMD EPYC).", "Together these used 6.3 vCPU-minutes."]}}